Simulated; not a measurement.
{"formula": "HfFeGa5", "space_group": "P4/mmm", "property": "surface energy and work function", "of": {"face": "(0 0 1)", "terminations": ["2 Ga, with Fe at 1.31 Å beneath it as cut", "HfGa, with 2 Ga at 2.02 Å beneath it as cut"]}, "method": {"name": "r²SCAN on a slab", "program": "dft", "known_error": "In our r²SCAN tests on four faces of Fe and Ni, work functions were 0.25 to 1.0 eV too low, and Fe's mean surface energy matched measurement; other magnets' are untested."}, "notes": ["The slab was started in the crystal's magnetic order, and no other was tried at the face.", "The surface stress is rough: in our test on one face of a metal, it went from 0.8 to 1.9 N/m with the mesh and the thickness.", "The moments are sizes, for each element's outermost atoms, however deep those lie. Each is within a sphere whose radius is about 0.4 of its atom's shortest bond, so a change in that bond at the face changes the value by that alone.", "The cut breaks 23.8 Ga–Ga (2.88 Å), 23.8 Hf–Ga (2.88 Å) and 6.0 Hf–Fe (3.33 Å) bonds per nm², for the two new faces together.", "The slab's two sides differ, so its energy and stress are their means, and any pair of numbers is in the order of the terminations.", "The slab is bare and stoichiometric. A learned potential (PET-OMat) chose its cut and starting positions, from which r²SCAN relaxed it, with its middle held. A reconstruction may have been missed, and no other thickness was tried.", "The values leave out spin–orbit coupling.", "The remaining notes are on the crystal's structure and ground state.", "r²SCAN puts the magnetic metals Cr, Fe and Co too low in energy beside many of their compounds, so one that has been made can seem unstable, most of all where that element is among its competing phases.", "r²SCAN can give a metal moments that are too large, or that the real one lacks, and can choose the wrong order."], "structure": {"cell": {"a": 4.097, "c": 6.656}, "sites": [["Hf", "1a", 0, 0, 0], ["Fe", "1b", 0, 0, 0.5], ["Ga", "1c", 0.5, 0.5, 0], ["Ga", "4i", 0, 0.5, 0.3032]], "relaxed_in": "r²SCAN", "starting_structure": "a calculated one from the Alexandria database", "slab": {"atoms": 28, "thickness_A": 13.3, "surface_cell": {"a": 5.79, "b": 5.79, "gamma": 90.0}}}, "values": {"mean_surface_energy_J_per_m2": 1.26, "work_function_eV": [4.28, 4.16], "mean_tensile_surface_stress_averaged_over_directions_N_per_m": 1.8, "outer_atoms_move_out_from_slab_middle_A": [{"Ga": 0.09}, {"Hf": -0.18, "Ga": 0.16}], "moment_within_spheres_of_topmost_atoms_μB": [{"Fe": 2.15}, {"Fe": 1.84}], "their_moment_within_spheres_in_the_crystal_μB": [{"Fe": 1.74}, {"Fe": 1.74}]}, "ground_state": {"method": "r²SCAN", "program": "dft", "energy_above_hull_meV_per_atom": 13, "magnetic_order": "antiferromagnetic"}, "run_times": {"this_property": ["The learned potential PET-OMat, first guess at the structure, which DFT may not use (14 atoms): 8 s on 4 vCPUs (Intel Xeon).", "The learned potential PET-OMat, screening and relaxations of candidate slabs, 3 runs (at most 96 atoms): from 52 s (1 face) to 3.2 min (12 faces) on 16 vCPUs, summing to 4.9 min.", "r²SCAN relaxation in a fixed cell, 3 runs (spin-polarised, cell with vacuum): from 47 s (28 atoms, 49 k-points, 5 steps) to 6.2 min (70 atoms, 21 k-points, 7 steps) on 16 vCPUs, summing to 9.2 min.", "r²SCAN single point, 6 runs (spin-polarised): from 21 s (14 atoms, 10×10×10 k-mesh) to 4.0 min (70 atoms, 40 k-points, cell with vacuum) on 16 vCPUs, summing to 8.8 min.", "Together these used 6.1 vCPU-hours.", "These runs were for 3 cuts of its faces together."]}}